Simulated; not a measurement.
{"formula": "C4H9NO3", "space_group": "P2_12_12_1", "property": "band gap", "method": {"name": "HSE06, without phonons or spin–orbit coupling, but for the values that name the coupling", "program": "dft", "known_error": "In our tests on crystals of molecules or rare-gas atoms, HSE06's gap was 2 to 4.6 eV narrower than our G₀W₀'s and 3.8 narrower than one measured band gap, though 0.3 above one edge of absorption."}, "notes": ["HSE06's band edges were sought on its k-mesh, at points where the ground state's bands lie at or near their edges, and where its own levels pointed to a narrower gap. So a place that symmetry doesn't fix is usually taken from those bands, and is only rough.", "Coordinates of k are in the reciprocal axes of the conventional cell."], "structure": {"cell": {"a": 5.068, "b": 7.479, "c": 13.552}, "sites": [["C", "4a", 0.0567, 0.0792, 0.2492], ["C", "4a", 0.0795, 0.4174, 0.4548], ["C", "4a", 0.1497, 0.1532, 0.1499], ["C", "4a", 0.1786, 0.0084, 0.0709], ["H", "4a", 0.0398, 0.3264, 0.7964], ["H", "4a", 0.0085, 0.2514, 0.1232], ["H", "4a", 0.0089, 0.73, 0.5936], ["H", "4a", 0.0474, 0.3297, 0.5181], ["H", "4a", 0.128, 0.6296, 0.6936], ["H", "4a", 0.154, 0.3369, 0.3938], ["H", "4a", 0.1773, 0.091, 0.5973], ["H", "4a", 0.2285, 0.5163, 0.4754], ["H", "4a", 0.2033, 0.9791, 0.4293], ["O", "4a", 0.1876, 0.5553, 0.2411], ["O", "4a", 0.2171, 0.8995, 0.4877], ["O", "4a", 0.2321, 0.0466, 0.3118], ["N", "4a", 0.0937, 0.7532, 0.6614]], "relaxed_in": "r²SCAN+rVV10", "starting_structure": "a measured one from the Crystallography Open Database"}, "values": {"band_gap_eV": 7.0, "gap_type": "indirect, but nearly direct", "valence_top_at": "Γ", "conduction_bottom_at": "near k = (0.21, 0.06, 0)", "least_direct_gap_eV": 7.01, "least_direct_gap_at": "Γ", "band_gap_with_spin_orbit_eV": 7.0}, "ground_state": {"method": "r²SCAN+rVV10", "program": "dft", "energy_above_hull_meV_per_atom": 108, "band_gap_eV": 5.64, "magnetic_order": "none"}, "notes_on_the_results": {"notes": ["At their nearest, the two edges' k-points lie 0.26 Å⁻¹ apart.", "Spin–orbit coupling doesn't change the gap in r²SCAN on this structure, and so is taken not to change HSE06's."]}, "run_times": {"this_property": ["HSE06 single point with band energies (68 atoms, 18 k-points, bands at 9 k-points): 84 s on 16 vCPUs (Intel Xeon).", "r²SCAN single point, 2 runs (68 atoms): 14 s (24 k-points) and 29 s (80 k-points) on 16 vCPUs (Intel Xeon).", "r²SCAN single point with band energies, 3 runs (68 atoms, 24 k-points): from 17 s (bands at 7 k-points) to 36 s (bands at 43 k-points) on 16 vCPUs (Intel Xeon), summing to 84 s.", "r²SCAN+SOC single point with band energies (68 atoms, 24 k-points, with a search for the band edges over many further k-points): 3.5 min on 16 vCPUs (Intel Xeon).", "Together these used 1.9 vCPU-hours.", "Of these, the runs added for a study of the band edges with spin–orbit coupling (methods run: r²SCAN, r²SCAN+SOC) used 89 vCPU-minutes.", "A calculation may also rest on runs that weren't added for it."]}}